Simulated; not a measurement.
{"formula": "LaPS4", "space_group": "P2_1/m", "property": "relaxed structure and formation energy", "method": {"name": "r²SCAN+rVV10", "program": "dft", "known_error": "On layered crystals in our tests, it missed measured formation enthalpies by 0.08 eV per atom and volumes by 1.9% on average. Its competing phases and elements may have used any of our builds. Put on one zero, their energies agreed within 0.13 meV per atom in nine of ten, but about one magnetic run in fifty ended in another state."}, "notes": ["The hull is built from a list of measured and predicted phases of these elements, in the same method. Most of those were relaxed by a learned potential and then loosely by DFT, which in a few left the potential's cell as it was.", "A label such as S1 counts that element's sites, in the structure's order.", "The formation energy is relative to double hcp La, black P (measured enthalpies usually start from red P or else from white P, which lies higher) and orthorhombic S₈.", "The gap in r²SCAN+rVV10 is typically 20 to 30% too narrow, by our tests."], "values": {"formation_energy_eV_per_atom": -1.284, "energy_above_hull_meV_per_atom": 48, "cohesive_energy_eV_per_atom": 4.63, "band_gap_eV": 2.43, "gap_is_direct": false, "least_direct_gap_eV": 2.48, "density_g_per_cm3": 3.29, "volume_Å3_per_atom": 25.08, "magnetic_order": "none", "dimensions_of_bonding": 2, "is_polar": false, "nearest_neighbours_Å": {"P–S": 2.0, "La–S": 2.85}, "neighbours": {"La": "8 S (6 at 2.85 to 2.99 and 2 at 3.35 Å)", "P": "4 S (1 at 2.00, 2 at 2.05 and 1 at 2.08 Å)", "S1": "1 P at 2.00 Å and 1 La at 2.85 Å", "S2": "1 P at 2.08 Å and 3 La (1 at 2.99 and 2 at 3.35 Å)", "S3": "1 P at 2.05 Å and 2 La at 2.96 and 2.97 Å"}, "shortest_distances_of_other_pairs_Å": {"La–P": 3.5}, "lowest_mixture_of_other_formulas": [{"formula": "LaS2", "space_group": "Pnma", "share_of_atoms": 0.5, "formation_energy_eV_per_atom": -2.184, "structure_is_from": "the Materials Project"}, {"formula": "P4S9", "space_group": "P2_1/c", "share_of_atoms": 0.271, "formation_energy_eV_per_atom": -0.213, "structure_is_from": "the Materials Project"}, {"formula": "P4S7", "space_group": "P2_1/c", "share_of_atoms": 0.229, "formation_energy_eV_per_atom": -0.223, "structure_is_from": "the Materials Project"}], "energy_above_that_mixture_meV_per_atom": -83}, "structure": {"cell": {"a": 6.738, "b": 6.466, "c": 6.928, "beta": 94.48}, "sites": [["La", "2e", 0.2197, 0.25, 0.4258], ["P", "2e", 0.7098, 0.25, 0.2837], ["S", "2e", 0.4617, 0.25, 0.1063], ["S", "2e", 0.6485, 0.25, 0.5735], ["S", "4f", 0.1118, -0.0003, 0.7601]], "relaxed_in": "r²SCAN+rVV10", "before_relaxation": {"source": "a calculated one from the Open Quantum Materials Database", "space_group": "P2_1/m", "cell": {"a": 6.68, "b": 6.458, "c": 7.789, "beta": 95.32}, "sites": [["La", "2e", 0.2166, 0.25, 0.4388], ["P", "2e", 0.7042, 0.25, 0.3005], ["S", "2e", 0.4468, 0.25, 0.1467], ["S", "2e", 0.6523, 0.25, 0.561], ["S", "4f", 0.1144, 0.0007, 0.7381]]}}, "notes_on_the_results": {"notes": ["DFT reaches this structure both by itself and after a learned potential has taken the relaxation's first steps. No distortion of lower symmetry was looked for, except any that an order of spins or orbitals brings, so the crystal may be unstable against one.", "Through its 8 S, La shares edges with 4 La and 4 P, and corners with 2 La. Through its 4 S, P shares edges with 4 La.", "The strongest bonds, judged by their lengths, form layers, and the shortest contact between those is S–S at 3.61 Å.", "The crystal lies 48 meV per atom above another structure of this formula, one from the Materials Project in space group I4_1/acd. That structure has a formation energy of −1.332 eV per atom and 24.6 Å³ per atom, and is listed with 48 atoms in its primitive cell. On its own mesh of k-points, that structure's gap is 2.9 eV in r²SCAN+rVV10. The Materials Project or the COD lists a sample in that space group.", "No moments survive from a start with parallel spins.", "The band gap is indirect, from a point near k = (0.17, 0, −0.47) to the zone-boundary point k = (0.5, 0, −0.5). The least direct gap lies at a point near k = (0.14, 0, −0.42). Here k is in the reciprocal axes of the conventional cell."]}, "run_times": {"relaxation_and_ground_state": ["The learned potential PET-MAD, first guess at the structure, which DFT may not use (12 atoms): 12 s on 4 vCPUs (Intel Xeon).", "r²SCAN+rVV10 single point, 2 runs (12 atoms, 36 k-points, spin-polarised): 15 to 24 s each on 4 vCPUs (AMD EPYC).", "r²SCAN+rVV10 relaxation, 4 runs (12 atoms): from 5 s (3×3×3 k-mesh, 2 steps) to 14 s (36 k-points, 9 steps) on 16 vCPUs (AMD EPYC), summing to 34 s.", "r²SCAN+rVV10 single point with band energies, 2 runs (12 atoms, 36 k-points): 8 s (bands at 84 k-points) and 9 s (bands at 39 k-points) on 16 vCPUs (AMD EPYC).", "r²SCAN+rVV10 single point with band energies (12 atoms, 36 k-points, bands at 20 k-points): 13 s on 4 vCPUs (AMD EPYC).", "Together these used 18 vCPU-minutes."]}}